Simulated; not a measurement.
{"formula": "Lu3Ir2Ge3", "space_group": "Cmcm", "property": "Bader charges", "method": {"name": "r²SCAN, with Bader's analysis of the density", "program": "our DFT code", "known_error": "In our tests on over 100 crystals, our DFT code's and VASP's mean charges of an element differed by 0.01 e in the median, and by about 0.3 e at most, in perchlorates, where our DFT code's match a calculation with all the electrons."}, "notes": ["Sites are numbered by element in the order of the structure's list, and are given only where an element's atoms differ by 0.05 e or more.", "A Bader charge is not an oxidation state: in a salt it's usually smaller, and in an alloy it also counts how the atoms share the space.", "Our own script averages the atoms' charges, and gives any maximum of the density on a bond between two like atoms of a non-metal or metalloid to those atoms.", "Electrons between the atoms, as in an electride, count as an atom's unless the density has a maximum there.", "The values leave out spin–orbit coupling."], "values": {"mean_charges_e": {"Lu": 1.67, "Ir": -1.63, "Ge": -0.59}, "charges_of_unlike_sites_e": {"Ge1": -1.19, "Ge2": -0.28}, "mean_basin_volumes_Å3": {"Lu": 14.7, "Ir": 24.4, "Ge": 19.8}}, "structure": {"cell": {"a": 4.254, "b": 10.221, "c": 14.01}, "sites": [["Lu", "4c", 0, 0.1432, 0.25], ["Lu", "8f", 0, 0.4155, 0.1104], ["Ir", "8f", 0, 0.3, 0.6026], ["Ge", "4c", 0, 0.8474, 0.25], ["Ge", "8f", 0, 0.122, 0.0352]], "relaxed_in": "r²SCAN", "starting_structure": "a measured one from the Crystallography Open Database"}, "ground_state": {"method": "r²SCAN", "program": "our DFT code", "energy_above_hull_meV_per_atom": 2, "magnetic_order": "none"}, "run_times": {"this_property": ["Our DFT code, r²SCAN single point with Bader charges (16 atoms, 288 k-points): 28 s on 16 vCPUs (AMD EPYC)."]}}